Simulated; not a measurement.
{"formula": "CsNa2InBr6", "space_group": "R3", "property": "orbital make-up of the electronic states", "method": {"name": "r²SCAN+rVV10, with Löwdin's projections of the states", "program": "our DFT code", "known_error": "In our tests on 61 crystals, our DFT code and VASP agreed within 0.05 eV on a centre and 1 point on a share nine times in ten, but another choice of orbitals often changes a share by 10 to 60% of itself, and typically moves a centre by 0.1 eV, or by 0.3 for an early metal's d and 0.7 for a metal's p."}, "notes": ["Our DFT code projects the states on free atoms' orbitals, made orthogonal by Löwdin's method, and our own script averages over energy, so counts and shares are approximate.", "A shell's centre is the mean energy of the middle 80% of its filled states, over all its element's atoms, and its marks are the means around their 10% and 90% points. Its count includes its share of the bonds, so a formally empty shell has one too.", "Energies are from the valence-band top, and states are counted down to −17 eV. A shell may have gaps between its marks, so its centre is a mean and needn't be a level. Weight in a distant band can pull a mark far out, and the centre too.", "The shares of the highest filled and the lowest empty state are means over any states that are degenerate with them. Those within 0.3 eV can differ, since a flatter band nearby can outweigh that state.", "The rest of the states lies in shells that aren't named, such as most elements' outer s, or in no orbital, as between the atoms. Most metals' empty p shells aren't projected on, so their neighbours' counts and shares take in part of that weight.", "The empty d shell of Cs isn't projected on, so the other atoms' shares take in part of that weight.", "These states are calculated without spin–orbit coupling, which would split Br 4p, Cs 5p and In 5p.", "The remaining notes are on the crystal's structure and ground state.", "The gap of a halide in r²SCAN+rVV10 is typically 25 to 35% too narrow, by our tests."], "structure": {"cell": {"a": 7.434, "c": 20.443}, "sites": [["Cs", "3a", 0, 0, 0], ["Na", "3a", 0, 0, 0.2081], ["Na", "3a", 0, 0, 0.7348], ["In", "3a", 0, 0, 0.5466], ["Br", "9b", 0.0122, 0.3097, 0.473], ["Br", "9b", 0.1231, 0.7776, 0.2967]], "relaxed_in": "r²SCAN+rVV10", "starting_structure": "a calculated one from the Alexandria database"}, "values": {"filled_shells": {"Cs 5p": {"electrons_per_atom": 6.0, "centre_eV": -6.48, "lower_mark_eV": -6.5, "upper_mark_eV": -6.4}, "In 5s": {"electrons_per_atom": 0.9, "centre_eV": -5.17, "lower_mark_eV": -12.6, "upper_mark_eV": -4.5}, "In 5p": {"electrons_per_atom": 1.5, "centre_eV": null, "lower_mark_eV": null, "upper_mark_eV": -2.0}, "Br 4p": {"electrons_per_atom": 5.5, "centre_eV": -1.05, "lower_mark_eV": -2.6, "upper_mark_eV": -0.2}}, "shares_within_0.3_eV_of_the_valence_band_top_percent": {"Br 4p": 98, "the rest": 1}, "shares_within_0.3_eV_of_the_conduction_band_bottom_percent": {"In 5s": 46, "Br 4p": 39, "the rest": 15}, "shares_of_the_highest_filled_state_percent": {"Br 4p": 99, "the rest": 1}, "shares_of_the_lowest_empty_state_percent": {"In 5s": 40, "Br 4p": 31, "the rest": 29}}, "ground_state": {"method": "r²SCAN+rVV10", "program": "our DFT code", "energy_above_hull_meV_per_atom": 67, "magnetic_order": "none"}, "notes_on_the_results": {"notes": ["Part of In 5p lies far down, among the s bands, which pull its lower mark down to −13.4 eV, and can pull its centre too, which comes out at −5.83 eV, so neither is given as a value.", "The highest energy at which Cs 5p holds most of the states is −6.38 eV, and the next band begins 1.70 eV above that."]}, "run_times": {"this_property": ["Our DFT code, r²SCAN+rVV10 single point with density of states (10 atoms, 4×4×4 k-mesh, 9×9×9 k-mesh for the density of states): 50 s on 16 vCPUs (Intel Xeon)."]}}